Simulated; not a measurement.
{"formula": "NaPaTiO5", "space_group": "C2/c", "property": "electric field gradients and quadrupole couplings", "method": {"name": "r²SCAN", "program": "dft", "known_error": "In our tests on 74 crystals, 83 quadrupole couplings of various elements lay typically 10% from the measured ones, and within 25% four times in five, though small ones can be far off."}, "notes": ["The gradients are for atoms at rest. Vzz is the tensor's principal value of largest size. A coupling is the size of eQVzz/h, for the isotope's tabulated quadrupole moment Q (Stone, IAEA, INDC(NDS)-0833, 2021). A site's number counts its element's sites in the structure's order. The gradients are calculated with harder PAW data than usual, which can change the gradients at elements other than Pa by about a tenth.", "Spin–orbit coupling is left out, which can move the gradients at and beside Pa. In our tests it moved some heavy elements' by next to nothing, and Bi's in Bi₂Se₃ by over half.", "The remaining notes are on the crystal's structure and ground state.", "Few compounds of Pa have been made, so a missing competing phase is likelier than usual.", "Where empty 5f levels set the gap, that in r²SCAN can be far narrower than a hybrid functional's, and we haven't tested it against measurement.", "With spin–orbit coupling a gap in r²SCAN is usually too narrow, so it needn't be nearer the real one than the gap without."], "caution": "Some of these results are doubtful; see the notes after them.", "structure": {"cell": {"a": 7.94, "b": 9.229, "c": 8.07, "beta": 117.16}, "sites": [["Na", "4e", 0, 0.3224, 0.25], ["Pa", "4a", 0, 0, 0], ["Ti", "4e", 0, 0.6582, 0.25], ["O", "4e", 0, 0.0737, 0.25], ["O", "8f", 0.0434, 0.2281, 0.5883], ["O", "8f", 0.1935, 0.4668, 0.873]], "relaxed_in": "r²SCAN", "starting_structure": "a calculated one from the Alexandria database"}, "values": {"sites": {"Na": {"Vzz_1e21_V_per_m2": -1.85, "asymmetry": 0.48, "isotope": "23Na", "quadrupole_coupling_size_MHz": 4.65, "highest_NQR_line_MHz": 2.41}, "Pa": {"Vzz_1e21_V_per_m2": -14.9, "asymmetry": 0.92, "Vzz_axis": "at 33° to its shortest bond (to O)"}, "Ti": {"Vzz_1e21_V_per_m2": 2.39, "asymmetry": 0.65, "isotope": "49Ti", "quadrupole_coupling_size_MHz": 14.3, "highest_NQR_line_MHz": 2.92}, "O1": {"Vzz_1e21_V_per_m2": -0.83, "asymmetry": 0.17, "isotope": "17O", "quadrupole_coupling_size_MHz": 0.514, "highest_NQR_line_MHz": 0.153}, "O2": {"Vzz_1e21_V_per_m2": 0.5, "asymmetry": 0.33, "isotope": "17O", "quadrupole_coupling_size_MHz": 0.309, "highest_NQR_line_MHz": 0.091}, "O3": {"Vzz_1e21_V_per_m2": 0.99, "asymmetry": 0.9, "isotope": "17O", "quadrupole_coupling_size_MHz": 0.612, "highest_NQR_line_MHz": 0.164}}}, "ground_state": {"method": "r²SCAN", "program": "dft", "energy_above_hull_meV_per_atom": 73, "magnetic_order": "none"}, "notes_on_the_results": {"notes": ["Where the asymmetry is near 1, Vzz's sign and axis say little."]}, "run_times": {"this_property": ["r²SCAN single point with electric field gradients (16 atoms, 144 k-points, 800 eV cutoff): 20 s on 16 vCPUs (AMD EPYC)."]}}